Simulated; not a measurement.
{"material": "amorphous La₀.₉Zr₀.₁O₀.₉₄N₀.₄ on GaN", "family": "amorphous insulators on GaN and silicon carbide", "design": {"channel": "GaN", "host": "La", "guest": "Zr", "share": 0.1, "nitrogen": 0.3}, "what": "one periodic stack of amorphous La₀.₉Zr₀.₁O₀.₉₄N₀.₄ and GaN(0001), with two interfaces", "formula": "Ga120La37Zr4H18N139O44", "method": "Quenched from the melt with the learned potential PET-MAD, and partly relaxed in r²SCAN with the channel's inner planes held. The barriers use this stack's line-up, HSE06 edges for the channel, and dielectric-dependent PBE0 edges for the vibrating glass. The channel is two mirrored halves, whose backs are capped with hydrogen and face each other across a gap.", "check_against_measurements": {"summary": "Barriers for holes were compared with 18 photoemission values from three groups, mostly of simple oxides on GaN. A change of insulator within one group's values was 0.63 eV off, against 1.03 eV for predicting no change, but among the metal oxides alone it was hardly better than predicting no change. Barriers for electrons failed the same check (1.6 eV off, no better than no change), and oxynitrides, the interface's own dipole and the other properties are unchecked.", "properties": {"barrier for holes": {"bar": "missed, with an error in a change of 0.63 eV, where 0.5 was allowed and predicting no change gives 1.03", "least_change_taken_as_resolved": "0.65 eV"}}, "failed": {"barrier for electrons": "an error in a change of 1.63 eV, against a bar of 0.50 and 1.60 for predicting no change"}}, "known_limit": "Against 12 measured cases on GaN and SiC, ten of this method's conduction edges were within about 0.8 eV, as often high as low. MgO's was about 3 eV too low, and that of an oxide of Al and Ti 1.5 eV too high. So a change in the barrier for electrons between insulators was no better than predicting none.", "caveats": ["By our own rule, a cell is partly crystallised if its cations' strongest Bragg peak is over half a perfect crystal's. Glassy ones have 0.15 to 0.4 of it, and some lie between.", "The hybrid's gaps of these glasses can miss those of real films by about 2 eV either way. Silica's is 9.9 eV against a measured 8.9 (Afanas'ev and Stesmans, 2000), and MgO's barriers on GaN are 2.3 eV for holes and 0.1 for electrons, against a measured 1.2 and 2.8 (Supardan and colleagues, 2019)."], "against_photoemission": "This very pair wasn't compared. In the check's La₂O₃ on GaN, the barrier for holes is 0.97 eV below one group's measured value. Nitrogen moves the valence edge, and this design may miss by another amount.", "quench_ps": 13.8, "partly_crystallised": false, "strongest_bragg_peak_of_the_cations": 0.323, "barriers_ev": {"electrons": 0.679, "holes": -0.689}, "r2scan_gap_at_one_k_point_ev": 1.287, "largest_force_left_ev_angstrom": 0.104, "structure_from_learned_potential": {"lattice_angstrom": [[9.567, 5.524, 0.0], [-9.567, 5.524, 0.0], [0.0, 0.0, 49.169]], "sites_fractional": [["Ga", 0.9899, 0.4869, 0.5693], ["Ga", 0.1606, 0.8234, 0.5612], ["Ga", 0.9881, 0.9805, 0.5748], ["Ga", 0.1706, 0.3388, 0.5773], ["Ga", 0.3401, 0.6725, 0.5737], ["Ga", 0.3315, 0.162, 0.5668], ["Ga", 0.5215, 0.5067, 0.5697], ["Ga", 0.6645, 0.8312, 0.5727], ["Ga", 0.4982, 0.0149, 0.5734], ["Ga", 0.67, 0.3525, 0.5698], ["Ga", 0.8171, 0.6504, 0.5671], ["Ga", 0.8295, 0.1587, 0.5741], ["N", 0.1659, 0.6575, 0.5586], ["N", 0.3263, 0.9947, 0.5557], ["N", 0.1605, 0.1604, 0.5618], ["N", 0.3435, 0.5036, 0.561], ["N", 0.5007, 0.8437, 0.5599], ["N", 0.4948, 0.3293, 0.5567], ["N", 0.6671, 0.6745, 0.5544], ["N", 0.8325, 0.9946, 0.5589], ["N", 0.6688, 0.1778, 0.5593], ["N", 0.8366, 0.4992, 0.5539], ["N", 0.992, 0.822, 0.5568], ["N", 0.0011, 0.3251, 0.5589], ["Ga", 0.1669, 0.6622, 0.5171], ["Ga", 0.3355, 0.001, 0.5159], ["Ga", 0.1637, 0.1663, 0.5192], ["Ga", 0.3341, 0.4999, 0.5195], ["Ga", 0.5009, 0.8351, 0.5193], ["Ga", 0.5004, 0.3337, 0.5166], ["Ga", 0.666, 0.6686, 0.5161], ["Ga", 0.8325, 0.9991, 0.519], ["Ga", 0.6683, 0.1685, 0.519], ["Ga", 0.8339, 0.4994, 0.5157], ["Ga", 0.9967, 0.8331, 0.5166], ["Ga", 0.9997, 0.3302, 0.519], ["N", 0.0, 0.5, 0.5048], ["N", 0.1667, 0.8333, 0.5048], ["N", 0.0, 0.0, 0.5048], ["N", 0.1667, 0.3333, 0.5048], ["N", 0.3333, 0.6667, 0.5048], ["N", 0.3333, 0.1667, 0.5048], ["N", 0.5, 0.5, 0.5048], ["N", 0.6667, 0.8333, 0.5048], ["N", 0.5, 0.0, 0.5048], ["N", 0.6667, 0.3333, 0.5048], ["N", 0.8333, 0.6667, 0.5048], ["N", 0.8333, 0.1667, 0.5048], ["Ga", 0.0, 0.5, 0.465], ["Ga", 0.1667, 0.8333, 0.465], ["Ga", 0.0, 0.0, 0.465], ["Ga", 0.1667, 0.3333, 0.465], ["Ga", 0.3333, 0.6667, 0.465], ["Ga", 0.3333, 0.1667, 0.465], ["Ga", 0.5, 0.5, 0.465], ["Ga", 0.6667, 0.8333, 0.465], ["Ga", 0.5, 0.0, 0.465], ["Ga", 0.6667, 0.3333, 0.465], ["Ga", 0.8333, 0.6667, 0.465], ["Ga", 0.8333, 0.1667, 0.465], ["N", 0.1667, 0.6667, 0.452], ["N", 0.3333, 1.0, 0.452], ["N", 0.1667, 0.1667, 0.452], ["N", 0.3333, 0.5, 0.452], ["N", 0.5, 0.8333, 0.452], ["N", 0.5, 0.3333, 0.452], ["N", 0.6667, 0.6667, 0.452], ["N", 0.8333, 1.0, 0.452], ["N", 0.6667, 0.1667, 0.452], ["N", 0.8333, 0.5, 0.452], ["N", 0.0, 0.8333, 0.452], ["N", 1.0, 0.3333, 0.452], ["Ga", 0.1667, 0.6667, 0.4122], ["Ga", 0.3333, 1.0, 0.4122], ["Ga", 0.1667, 0.1667, 0.4122], ["Ga", 0.3333, 0.5, 0.4122], ["Ga", 0.5, 0.8333, 0.4122], ["Ga", 0.5, 0.3333, 0.4122], ["Ga", 0.6667, 0.6667, 0.4122], ["Ga", 0.8333, 1.0, 0.4122], ["Ga", 0.6667, 0.1667, 0.4122], ["Ga", 0.8333, 0.5, 0.4122], ["Ga", 0.0, 0.8333, 0.4122], ["Ga", 1.0, 0.3333, 0.4122], ["N", 0.0, 0.5, 0.3992], ["N", 0.1667, 0.8333, 0.3992], ["N", 0.0, 0.0, 0.3992], ["N", 0.1667, 0.3333, 0.3992], ["N", 0.3333, 0.6667, 0.3992], ["N", 0.3333, 0.1667, 0.3992], ["N", 0.5, 0.5, 0.3992], ["N", 0.6667, 0.8333, 0.3992], ["N", 0.5, 0.0, 0.3992], ["N", 0.6667, 0.3333, 0.3992], ["N", 0.8333, 0.6667, 0.3992], ["N", 0.8333, 0.1667, 0.3992], ["Ga", 0.0, 0.5, 0.3594], ["Ga", 0.1667, 0.8333, 0.3594], ["Ga", 0.0, 0.0, 0.3594], ["Ga", 0.1667, 0.3333, 0.3594], ["Ga", 0.3333, 0.6667, 0.3594], ["Ga", 0.3333, 0.1667, 0.3594], ["Ga", 0.5, 0.5, 0.3594], ["Ga", 0.6667, 0.8333, 0.3594], ["Ga", 0.5, 0.0, 0.3594], ["Ga", 0.6667, 0.3333, 0.3594], ["Ga", 0.8333, 0.6667, 0.3594], ["Ga", 0.8333, 0.1667, 0.3594], ["N", 0.1667, 0.6667, 0.3463], ["N", 0.3333, 1.0, 0.3463], ["N", 0.1667, 0.1667, 0.3463], ["N", 0.3333, 0.5, 0.3463], ["N", 0.5, 0.8333, 0.3463], ["N", 0.5, 0.3333, 0.3463], ["N", 0.6667, 0.6667, 0.3463], ["N", 0.8333, 1.0, 0.3463], ["N", 0.6667, 0.1667, 0.3463], ["N", 0.8333, 0.5, 0.3463], ["N", 0.0, 0.8333, 0.3463], ["N", 1.0, 0.3333, 0.3463], ["H", 0.3333, 1.0, 0.3256], ["H", 0.1667, 0.1667, 0.3256], ["H", 0.3333, 0.5, 0.3256], ["H", 0.5, 0.8333, 0.3256], ["H", 0.6667, 0.6667, 0.3256], ["H", 0.6667, 0.1667, 0.3256], ["H", 0.8333, 0.5, 0.3256], ["H", 0.0, 0.8333, 0.3256], ["H", 1.0, 0.3333, 0.3256], ["Ga", 0.978, 0.4895, 0.9973], ["Ga", 0.1732, 0.8349, 0.9967], ["Ga", 0.995, 0.0199, 0.9981], ["Ga", 0.1643, 0.3327, 0.0087], ["Ga", 0.3191, 0.6487, 0.9963], ["Ga", 0.3382, 0.1668, 0.9976], ["Ga", 0.5124, 0.4996, 0.9964], ["Ga", 0.6648, 0.83, 0.01], ["Ga", 0.5158, 0.0014, 0.9985], ["Ga", 0.6942, 0.343, 0.9977], ["Ga", 0.8415, 0.6793, 0.0001], ["Ga", 0.8494, 0.1598, 0.9986], ["N", 0.1576, 0.6596, 0.01], ["N", 0.3431, 0.0002, 0.0103], ["N", 0.1724, 0.1678, 0.0135], ["N", 0.3397, 0.4964, 0.0128], ["N", 0.4915, 0.823, 0.0117], ["N", 0.5116, 0.3311, 0.0102], ["N", 0.668, 0.6642, 0.0137], ["N", 0.8293, 0.9945, 0.0169], ["N", 0.6804, 0.1679, 0.0117], ["N", 0.8357, 0.515, 0.0154], ["N", 0.0112, 0.8514, 0.0103], ["N", 0.9989, 0.3359, 0.014], ["Ga", 0.1642, 0.6651, 0.0511], ["Ga", 0.3343, 0.9999, 0.0515], ["Ga", 0.1678, 0.1645, 0.0536], ["Ga", 0.337, 0.5022, 0.0531], ["Ga", 0.4959, 0.8323, 0.0532], ["Ga", 0.5023, 0.333, 0.0511], ["Ga", 0.667, 0.663, 0.0538], ["Ga", 0.8352, 0.0018, 0.0553], ["Ga", 0.6686, 0.1675, 0.0519], ["Ga", 0.8335, 0.5014, 0.0536], ["Ga", 0.0021, 0.8361, 0.0515], ["Ga", 0.9975, 0.3343, 0.0538], ["N", 0.0, 0.5, 0.0658], ["N", 0.1667, 0.8333, 0.0658], ["N", 0.0, 0.0, 0.0658], ["N", 0.1667, 0.3333, 0.0658], ["N", 0.3333, 0.6667, 0.0658], ["N", 0.3333, 0.1667, 0.0658], ["N", 0.5, 0.5, 0.0658], ["N", 0.6667, 0.8333, 0.0658], ["N", 0.5, 0.0, 0.0658], ["N", 0.6667, 0.3333, 0.0658], ["N", 0.8333, 0.6667, 0.0658], ["N", 0.8333, 0.1667, 0.0658], ["Ga", 0.0, 0.5, 0.1056], ["Ga", 0.1667, 0.8333, 0.1056], ["Ga", 0.0, 0.0, 0.1056], ["Ga", 0.1667, 0.3333, 0.1056], ["Ga", 0.3333, 0.6667, 0.1056], ["Ga", 0.3333, 0.1667, 0.1056], ["Ga", 0.5, 0.5, 0.1056], ["Ga", 0.6667, 0.8333, 0.1056], ["Ga", 0.5, 0.0, 0.1056], ["Ga", 0.6667, 0.3333, 0.1056], ["Ga", 0.8333, 0.6667, 0.1056], ["Ga", 0.8333, 0.1667, 0.1056], ["N", 0.1667, 0.6667, 0.1187], ["N", 0.3333, 1.0, 0.1187], ["N", 0.1667, 0.1667, 0.1187], ["N", 0.3333, 0.5, 0.1187], ["N", 0.5, 0.8333, 0.1187], ["N", 0.5, 0.3333, 0.1187], ["N", 0.6667, 0.6667, 0.1187], ["N", 0.8333, 1.0, 0.1187], ["N", 0.6667, 0.1667, 0.1187], ["N", 0.8333, 0.5, 0.1187], ["N", 0.0, 0.8333, 0.1187], ["N", 1.0, 0.3333, 0.1187], ["Ga", 0.1667, 0.6667, 0.1585], ["Ga", 0.3333, 1.0, 0.1585], ["Ga", 0.1667, 0.1667, 0.1585], ["Ga", 0.3333, 0.5, 0.1585], ["Ga", 0.5, 0.8333, 0.1585], ["Ga", 0.5, 0.3333, 0.1585], ["Ga", 0.6667, 0.6667, 0.1585], ["Ga", 0.8333, 1.0, 0.1585], ["Ga", 0.6667, 0.1667, 0.1585], ["Ga", 0.8333, 0.5, 0.1585], ["Ga", 0.0, 0.8333, 0.1585], ["Ga", 1.0, 0.3333, 0.1585], ["N", 0.0, 0.5, 0.1715], ["N", 0.1667, 0.8333, 0.1715], ["N", 0.0, 0.0, 0.1715], ["N", 0.1667, 0.3333, 0.1715], ["N", 0.3333, 0.6667, 0.1715], ["N", 0.3333, 0.1667, 0.1715], ["N", 0.5, 0.5, 0.1715], ["N", 0.6667, 0.8333, 0.1715], ["N", 0.5, 0.0, 0.1715], ["N", 0.6667, 0.3333, 0.1715], ["N", 0.8333, 0.6667, 0.1715], ["N", 0.8333, 0.1667, 0.1715], ["Ga", 0.0, 0.5, 0.2113], ["Ga", 0.1667, 0.8333, 0.2113], ["Ga", 0.0, 0.0, 0.2113], ["Ga", 0.1667, 0.3333, 0.2113], ["Ga", 0.3333, 0.6667, 0.2113], ["Ga", 0.3333, 0.1667, 0.2113], ["Ga", 0.5, 0.5, 0.2113], ["Ga", 0.6667, 0.8333, 0.2113], ["Ga", 0.5, 0.0, 0.2113], ["Ga", 0.6667, 0.3333, 0.2113], ["Ga", 0.8333, 0.6667, 0.2113], ["Ga", 0.8333, 0.1667, 0.2113], ["N", 0.1667, 0.6667, 0.2243], ["N", 0.3333, 1.0, 0.2243], ["N", 0.1667, 0.1667, 0.2243], ["N", 0.3333, 0.5, 0.2243], ["N", 0.5, 0.8333, 0.2243], ["N", 0.5, 0.3333, 0.2243], ["N", 0.6667, 0.6667, 0.2243], ["N", 0.8333, 1.0, 0.2243], ["N", 0.6667, 0.1667, 0.2243], ["N", 0.8333, 0.5, 0.2243], ["N", 0.0, 0.8333, 0.2243], ["N", 1.0, 0.3333, 0.2243], ["H", 0.3333, 1.0, 0.245], ["H", 0.1667, 0.1667, 0.245], ["H", 0.3333, 0.5, 0.245], ["H", 0.5, 0.8333, 0.245], ["H", 0.6667, 0.6667, 0.245], ["H", 0.6667, 0.1667, 0.245], ["H", 0.8333, 0.5, 0.245], ["H", 0.0, 0.8333, 0.245], ["H", 1.0, 0.3333, 0.245], ["O", 0.1858, 0.8398, 0.9577], ["Zr", 0.8129, 0.1564, 0.8416], ["La", 0.9869, 0.9977, 0.808], ["O", 0.9387, 0.4659, 0.6057], ["O", 0.6436, 0.1075, 0.6678], ["O", 0.3993, 0.3416, 0.7584], ["La", 0.8593, 0.2161, 0.7016], ["O", 0.4, 0.8078, 0.9142], ["La", 0.8182, 0.2193, 0.9371], ["O", 0.7122, 0.6587, 0.657], ["N", 0.9672, 0.9085, 0.6115], ["O", 0.7746, 0.9907, 0.8152], ["N", 0.8217, 0.8859, 0.7647], ["La", 0.2628, 0.2114, 0.6917], ["O", 0.0492, 0.0283, 0.8996], ["O", 0.3001, 0.8787, 0.6648], ["O", 0.6281, 0.769, 0.6089], ["La", 0.0035, 0.1487, 0.6363], ["N", 0.2836, 0.0293, 0.8161], ["O", 0.3112, 0.4028, 0.9027], ["Zr", 0.4715, 0.0558, 0.8051], ["N", 0.7125, 0.4198, 0.7365], ["N", 0.8373, 0.3997, 0.967], ["La", 0.4697, 0.561, 0.6335], ["La", 0.5371, 0.7566, 0.9442], ["O", 0.9408, 0.067, 0.6881], ["O", 0.486, 0.0523, 0.7499], ["N", 0.8942, 0.2381, 0.752], ["O", 0.7061, 0.5042, 0.8803], ["O", 0.961, 0.8443, 0.8491], ["La", 0.0948, 0.7631, 0.6957], ["O", 0.6279, 0.2516, 0.9197], ["La", 0.6983, 0.0134, 0.7634], ["La", 0.496, 0.5246, 0.8744], ["O", 0.3072, 0.1584, 0.9598], ["O", 0.6686, 0.7165, 0.9113], ["La", 0.0668, 0.2442, 0.8886], ["N", 0.1762, 0.366, 0.6154], ["La", 0.7365, 0.2649, 0.6309], ["La", 0.1582, 0.6339, 0.9274], ["O", 0.9769, 0.6991, 0.9109], ["O", 0.6222, 0.5848, 0.7985], ["N", 0.5786, 0.0706, 0.8403], ["La", 0.0023, 0.9944, 0.7339], ["La", 0.5328, 0.9094, 0.6326], ["La", 0.2147, 0.748, 0.7682], ["La", 0.9433, 0.6331, 0.8644], ["O", 0.5897, 0.6302, 0.7177], ["La", 0.1434, 0.3399, 0.7596], ["O", 0.1919, 0.9792, 0.7129], ["O", 0.8884, 0.7663, 0.7113], ["O", 0.9454, 0.3328, 0.6586], ["La", 0.4345, 0.3565, 0.8065], ["N", 0.0457, 0.208, 0.8395], ["N", 0.5844, 0.2658, 0.7907], ["N", 0.8128, 0.1093, 0.8828], ["N", 0.4596, 0.0532, 0.6091], ["La", 0.7548, 0.647, 0.7577], ["O", 0.4905, 0.7281, 0.6672], ["O", 0.1353, 0.5173, 0.7862], ["N", 0.884, 0.3728, 0.836], ["O", 0.0047, 0.7047, 0.6452], ["O", 0.5618, 0.9985, 0.9614], ["La", 0.8528, 0.4074, 0.7806], ["O", 0.2011, 0.12, 0.65], ["La", 0.22, 0.954, 0.6296], ["O", 0.3796, 0.5235, 0.8311], ["O", 0.3783, 0.0359, 0.8873], ["La", 0.7202, 0.5238, 0.9333], ["La", 0.0217, 0.8939, 0.9394], ["O", 0.033, 0.3902, 0.919], ["La", 0.4186, 0.8571, 0.8684], ["N", 0.9455, 0.1145, 0.9678], ["La", 0.2261, 0.0643, 0.8595], ["La", 0.5658, 0.7473, 0.8123], ["La", 0.6383, 0.4733, 0.6945], ["La", 0.7276, 0.8325, 0.6908], ["O", 0.179, 0.3561, 0.7132], ["N", 0.3046, 0.6056, 0.9588], ["O", 0.1763, 0.6631, 0.8638], ["La", 0.3655, 0.5893, 0.706], ["O", 0.9681, 0.6509, 0.7711], ["O", 0.4762, 0.2302, 0.7045], ["O", 0.6699, 0.9804, 0.7161], ["O", 0.4249, 0.4367, 0.6745], ["Zr", 0.8452, 0.707, 0.6262], ["La", 0.4554, 0.9929, 0.7031], ["La", 0.8068, 0.8844, 0.8794], ["O", 0.4301, 0.2958, 0.8554], ["O", 0.1102, 0.1295, 0.7718], ["La", 0.6102, 0.2574, 0.8715], ["O", 0.4471, 0.8552, 0.7917], ["N", 0.6851, 0.5221, 0.5981], ["La", 0.1154, 0.5304, 0.6339], ["N", 0.5216, 0.5127, 0.9579], ["O", 0.8453, 0.7128, 0.9629], ["O", 0.5785, 0.7672, 0.8592], ["La", 0.2881, 0.3728, 0.9478], ["Zr", 0.5234, 0.2587, 0.7491], ["La", 0.4157, 0.0461, 0.9351], ["N", 0.7925, 0.1177, 0.6118], ["O", 0.3359, 0.6889, 0.6117], ["N", 0.2566, 0.7196, 0.7227], ["La", 0.1367, 0.4684, 0.8325]]}, "structure_after_r2scan": {"lattice_angstrom": [[9.567, 5.524, 0.0], [-9.567, 5.524, 0.0], [0.0, 0.0, 49.169]], "sites_fractional": [["Ga", 0.9906, 0.4891, 0.5698], ["Ga", 0.1603, 0.8243, 0.5615], ["Ga", 0.9932, 0.9894, 0.5751], ["Ga", 0.1718, 0.3401, 0.5778], ["Ga", 0.3392, 0.6728, 0.5735], ["Ga", 0.3448, 0.1552, 0.5733], ["Ga", 0.5253, 0.509, 0.5711], ["Ga", 0.6658, 0.8357, 0.5733], ["Ga", 0.4906, 0.0129, 0.5713], ["Ga", 0.6659, 0.3353, 0.5649], ["Ga", 0.814, 0.6505, 0.5692], ["Ga", 0.8271, 0.1606, 0.5744], ["N", 0.1649, 0.6575, 0.5583], ["N", 0.3224, 0.9915, 0.5537], ["N", 0.1709, 0.1634, 0.563], ["N", 0.345, 0.5049, 0.5614], ["N", 0.5002, 0.844, 0.5598], ["N", 0.4964, 0.3309, 0.5575], ["N", 0.6669, 0.6773, 0.5548], ["N", 0.8337, 0.9986, 0.5591], ["N", 0.6659, 0.168, 0.5571], ["N", 0.8325, 0.4982, 0.5549], ["N", 0.9903, 0.8221, 0.5581], ["N", 0.9998, 0.3266, 0.559], ["Ga", 0.1671, 0.6628, 0.5173], ["Ga", 0.3343, 0.0012, 0.5155], ["Ga", 0.1672, 0.1665, 0.5208], ["Ga", 0.3345, 0.4997, 0.52], ["Ga", 0.5008, 0.8351, 0.5193], ["Ga", 0.4978, 0.333, 0.5174], ["Ga", 0.6659, 0.6686, 0.5167], ["Ga", 0.833, 0.9996, 0.5194], ["Ga", 0.6679, 0.1659, 0.5175], ["Ga", 0.8344, 0.5008, 0.5161], ["Ga", 0.9961, 0.833, 0.5175], ["Ga", 0.9999, 0.3302, 0.5193], ["N", 0.0, 0.5, 0.5048], ["N", 0.1667, 0.8333, 0.5048], ["N", 0.0, 0.0, 0.5048], ["N", 0.1667, 0.3333, 0.5048], ["N", 0.3333, 0.6667, 0.5048], ["N", 0.3333, 0.1667, 0.5048], ["N", 0.5, 0.5, 0.5048], ["N", 0.6667, 0.8333, 0.5048], ["N", 0.5, 0.0, 0.5048], ["N", 0.6667, 0.3333, 0.5048], ["N", 0.8333, 0.6667, 0.5048], ["N", 0.8333, 0.1667, 0.5048], ["Ga", 0.0, 0.5, 0.465], ["Ga", 0.1667, 0.8333, 0.465], ["Ga", 0.0, 0.0, 0.465], ["Ga", 0.1667, 0.3333, 0.465], ["Ga", 0.3333, 0.6667, 0.465], ["Ga", 0.3333, 0.1667, 0.465], ["Ga", 0.5, 0.5, 0.465], ["Ga", 0.6667, 0.8333, 0.465], ["Ga", 0.5, 0.0, 0.465], ["Ga", 0.6667, 0.3333, 0.465], ["Ga", 0.8333, 0.6667, 0.465], ["Ga", 0.8333, 0.1667, 0.465], ["N", 0.1667, 0.6667, 0.452], ["N", 0.3333, 1.0, 0.452], ["N", 0.1667, 0.1667, 0.452], ["N", 0.3333, 0.5, 0.452], ["N", 0.5, 0.8333, 0.452], ["N", 0.5, 0.3333, 0.452], ["N", 0.6667, 0.6667, 0.452], ["N", 0.8333, 1.0, 0.452], ["N", 0.6667, 0.1667, 0.452], ["N", 0.8333, 0.5, 0.452], ["N", 0.0, 0.8333, 0.452], ["N", 1.0, 0.3333, 0.452], ["Ga", 0.1667, 0.6667, 0.4122], ["Ga", 0.3333, 1.0, 0.4122], ["Ga", 0.1667, 0.1667, 0.4122], ["Ga", 0.3333, 0.5, 0.4122], ["Ga", 0.5, 0.8333, 0.4122], ["Ga", 0.5, 0.3333, 0.4122], ["Ga", 0.6667, 0.6667, 0.4122], ["Ga", 0.8333, 1.0, 0.4122], ["Ga", 0.6667, 0.1667, 0.4122], ["Ga", 0.8333, 0.5, 0.4122], ["Ga", 0.0, 0.8333, 0.4122], ["Ga", 1.0, 0.3333, 0.4122], ["N", 0.0, 0.5, 0.3992], ["N", 0.1667, 0.8333, 0.3992], ["N", 0.0, 0.0, 0.3992], ["N", 0.1667, 0.3333, 0.3992], ["N", 0.3333, 0.6667, 0.3992], ["N", 0.3333, 0.1667, 0.3992], ["N", 0.5, 0.5, 0.3992], ["N", 0.6667, 0.8333, 0.3992], ["N", 0.5, 0.0, 0.3992], ["N", 0.6667, 0.3333, 0.3992], ["N", 0.8333, 0.6667, 0.3992], ["N", 0.8333, 0.1667, 0.3992], ["Ga", 0.0, 0.5, 0.3594], ["Ga", 0.1667, 0.8333, 0.3594], ["Ga", 0.0, 0.0, 0.3594], ["Ga", 0.1667, 0.3333, 0.3594], ["Ga", 0.3333, 0.6667, 0.3594], ["Ga", 0.3333, 0.1667, 0.3594], ["Ga", 0.5, 0.5, 0.3594], ["Ga", 0.6667, 0.8333, 0.3594], ["Ga", 0.5, 0.0, 0.3594], ["Ga", 0.6667, 0.3333, 0.3594], ["Ga", 0.8333, 0.6667, 0.3594], ["Ga", 0.8333, 0.1667, 0.3594], ["N", 0.1667, 0.6667, 0.3463], ["N", 0.3333, 1.0, 0.3463], ["N", 0.1667, 0.1667, 0.3463], ["N", 0.3333, 0.5, 0.3463], ["N", 0.5, 0.8333, 0.3463], ["N", 0.5, 0.3333, 0.3463], ["N", 0.6667, 0.6667, 0.3463], ["N", 0.8333, 1.0, 0.3463], ["N", 0.6667, 0.1667, 0.3463], ["N", 0.8333, 0.5, 0.3463], ["N", 0.0, 0.8333, 0.3463], ["N", 1.0, 0.3333, 0.3463], ["H", 0.3333, 1.0, 0.3256], ["H", 0.1667, 0.1667, 0.3256], ["H", 0.3333, 0.5, 0.3256], ["H", 0.5, 0.8333, 0.3256], ["H", 0.6667, 0.6667, 0.3256], ["H", 0.6667, 0.1667, 0.3256], ["H", 0.8333, 0.5, 0.3256], ["H", 0.0, 0.8333, 0.3256], ["H", 1.0, 0.3333, 0.3256], ["Ga", 0.9753, 0.4925, 0.9976], ["Ga", 0.1708, 0.8376, 0.9962], ["Ga", 0.0032, 0.0238, 0.0001], ["Ga", 0.1437, 0.3152, 0.0027], ["Ga", 0.3109, 0.6438, 0.9959], ["Ga", 0.3373, 0.1698, 0.9982], ["Ga", 0.5051, 0.5004, 0.996], ["Ga", 0.6628, 0.8299, 0.0096], ["Ga", 0.514, 0.0032, 0.9983], ["Ga", 0.6916, 0.3466, 0.9979], ["Ga", 0.8384, 0.6797, 0.0008], ["Ga", 0.8519, 0.1708, 0.9998], ["N", 0.1555, 0.6632, 0.0101], ["N", 0.3421, 0.0015, 0.0103], ["N", 0.1766, 0.1688, 0.0153], ["N", 0.3269, 0.4875, 0.0113], ["N", 0.4899, 0.8233, 0.0111], ["N", 0.5109, 0.3344, 0.0103], ["N", 0.6642, 0.6641, 0.0139], ["N", 0.828, 0.9963, 0.0154], ["N", 0.6781, 0.1695, 0.0118], ["N", 0.8334, 0.5167, 0.0158], ["N", 0.0093, 0.8509, 0.011], ["N", 0.9971, 0.3439, 0.0153], ["Ga", 0.1636, 0.6653, 0.0508], ["Ga", 0.3339, 0.0004, 0.0512], ["Ga", 0.169, 0.1671, 0.0538], ["Ga", 0.3329, 0.4981, 0.0514], ["Ga", 0.4949, 0.8318, 0.0527], ["Ga", 0.5021, 0.3335, 0.0509], ["Ga", 0.6662, 0.6627, 0.0536], ["Ga", 0.8349, 0.0018, 0.0546], ["Ga", 0.6686, 0.1679, 0.0518], ["Ga", 0.8337, 0.5014, 0.0537], ["Ga", 0.0025, 0.8363, 0.0516], ["Ga", 0.9998, 0.3358, 0.0538], ["N", 0.0, 0.5, 0.0658], ["N", 0.1667, 0.8333, 0.0658], ["N", 0.0, 0.0, 0.0658], ["N", 0.1667, 0.3333, 0.0658], ["N", 0.3333, 0.6667, 0.0658], ["N", 0.3333, 0.1667, 0.0658], ["N", 0.5, 0.5, 0.0658], ["N", 0.6667, 0.8333, 0.0658], ["N", 0.5, 0.0, 0.0658], ["N", 0.6667, 0.3333, 0.0658], ["N", 0.8333, 0.6667, 0.0658], ["N", 0.8333, 0.1667, 0.0658], ["Ga", 0.0, 0.5, 0.1056], ["Ga", 0.1667, 0.8333, 0.1056], ["Ga", 0.0, 0.0, 0.1056], ["Ga", 0.1667, 0.3333, 0.1056], ["Ga", 0.3333, 0.6667, 0.1056], ["Ga", 0.3333, 0.1667, 0.1056], ["Ga", 0.5, 0.5, 0.1056], ["Ga", 0.6667, 0.8333, 0.1056], ["Ga", 0.5, 0.0, 0.1056], ["Ga", 0.6667, 0.3333, 0.1056], ["Ga", 0.8333, 0.6667, 0.1056], ["Ga", 0.8333, 0.1667, 0.1056], ["N", 0.1667, 0.6667, 0.1187], ["N", 0.3333, 1.0, 0.1187], ["N", 0.1667, 0.1667, 0.1187], ["N", 0.3333, 0.5, 0.1187], ["N", 0.5, 0.8333, 0.1187], ["N", 0.5, 0.3333, 0.1187], ["N", 0.6667, 0.6667, 0.1187], ["N", 0.8333, 1.0, 0.1187], ["N", 0.6667, 0.1667, 0.1187], ["N", 0.8333, 0.5, 0.1187], ["N", 0.0, 0.8333, 0.1187], ["N", 1.0, 0.3333, 0.1187], ["Ga", 0.1667, 0.6667, 0.1585], ["Ga", 0.3333, 1.0, 0.1585], ["Ga", 0.1667, 0.1667, 0.1585], ["Ga", 0.3333, 0.5, 0.1585], ["Ga", 0.5, 0.8333, 0.1585], ["Ga", 0.5, 0.3333, 0.1585], ["Ga", 0.6667, 0.6667, 0.1585], ["Ga", 0.8333, 1.0, 0.1585], ["Ga", 0.6667, 0.1667, 0.1585], ["Ga", 0.8333, 0.5, 0.1585], ["Ga", 0.0, 0.8333, 0.1585], ["Ga", 1.0, 0.3333, 0.1585], ["N", 0.0, 0.5, 0.1715], ["N", 0.1667, 0.8333, 0.1715], ["N", 0.0, 0.0, 0.1715], ["N", 0.1667, 0.3333, 0.1715], ["N", 0.3333, 0.6667, 0.1715], ["N", 0.3333, 0.1667, 0.1715], ["N", 0.5, 0.5, 0.1715], ["N", 0.6667, 0.8333, 0.1715], ["N", 0.5, 0.0, 0.1715], ["N", 0.6667, 0.3333, 0.1715], ["N", 0.8333, 0.6667, 0.1715], ["N", 0.8333, 0.1667, 0.1715], ["Ga", 0.0, 0.5, 0.2113], ["Ga", 0.1667, 0.8333, 0.2113], ["Ga", 0.0, 0.0, 0.2113], ["Ga", 0.1667, 0.3333, 0.2113], ["Ga", 0.3333, 0.6667, 0.2113], ["Ga", 0.3333, 0.1667, 0.2113], ["Ga", 0.5, 0.5, 0.2113], ["Ga", 0.6667, 0.8333, 0.2113], ["Ga", 0.5, 0.0, 0.2113], ["Ga", 0.6667, 0.3333, 0.2113], ["Ga", 0.8333, 0.6667, 0.2113], ["Ga", 0.8333, 0.1667, 0.2113], ["N", 0.1667, 0.6667, 0.2243], ["N", 0.3333, 1.0, 0.2243], ["N", 0.1667, 0.1667, 0.2243], ["N", 0.3333, 0.5, 0.2243], ["N", 0.5, 0.8333, 0.2243], ["N", 0.5, 0.3333, 0.2243], ["N", 0.6667, 0.6667, 0.2243], ["N", 0.8333, 1.0, 0.2243], ["N", 0.6667, 0.1667, 0.2243], ["N", 0.8333, 0.5, 0.2243], ["N", 0.0, 0.8333, 0.2243], ["N", 1.0, 0.3333, 0.2243], ["H", 0.3333, 1.0, 0.245], ["H", 0.1667, 0.1667, 0.245], ["H", 0.3333, 0.5, 0.245], ["H", 0.5, 0.8333, 0.245], ["H", 0.6667, 0.6667, 0.245], ["H", 0.6667, 0.1667, 0.245], ["H", 0.8333, 0.5, 0.245], ["H", 0.0, 0.8333, 0.245], ["H", 1.0, 0.3333, 0.245], ["O", 0.1776, 0.8465, 0.9576], ["Zr", 0.7998, 0.1728, 0.8429], ["La", 0.9726, 0.0165, 0.808], ["O", 0.9452, 0.4856, 0.6059], ["O", 0.6295, 0.1148, 0.6647], ["O", 0.3944, 0.3562, 0.754], ["La", 0.8699, 0.2456, 0.7037], ["O", 0.3895, 0.823, 0.914], ["La", 0.7993, 0.2321, 0.9347], ["O", 0.7106, 0.6865, 0.6589], ["N", 0.9691, 0.9339, 0.6124], ["O", 0.7597, 0.0014, 0.817], ["N", 0.8254, 0.9163, 0.7644], ["La", 0.2654, 0.2373, 0.6939], ["O", 0.0377, 0.0408, 0.9005], ["O", 0.2996, 0.8952, 0.6636], ["O", 0.6363, 0.7961, 0.6103], ["La", 0.9971, 0.1625, 0.6374], ["N", 0.2664, 0.0215, 0.816], ["O", 0.3015, 0.433, 0.9018], ["Zr", 0.4593, 0.0698, 0.8046], ["N", 0.712, 0.4444, 0.7375], ["N", 0.8317, 0.403, 0.9676], ["La", 0.4771, 0.5879, 0.6347], ["La", 0.5235, 0.7665, 0.9434], ["O", 0.9394, 0.0889, 0.6894], ["O", 0.4825, 0.071, 0.7506], ["N", 0.8898, 0.2617, 0.7533], ["O", 0.6879, 0.5206, 0.8804], ["O", 0.9497, 0.8605, 0.8492], ["La", 0.0875, 0.7803, 0.6962], ["O", 0.6161, 0.2642, 0.9194], ["La", 0.6943, 0.0367, 0.764], ["La", 0.4757, 0.5318, 0.8713], ["O", 0.3088, 0.1672, 0.9606], ["O", 0.7027, 0.7677, 0.9171], ["La", 0.0571, 0.2566, 0.8886], ["N", 0.167, 0.3761, 0.6154], ["La", 0.7431, 0.2943, 0.6319], ["La", 0.1468, 0.6386, 0.9256], ["O", 0.964, 0.7005, 0.9109], ["O", 0.6006, 0.6017, 0.7971], ["N", 0.5649, 0.083, 0.8401], ["La", 0.01, 0.0209, 0.7354], ["La", 0.5251, 0.9315, 0.6331], ["La", 0.2014, 0.7688, 0.7693], ["La", 0.9258, 0.6432, 0.8637], ["O", 0.5846, 0.6559, 0.7189], ["La", 0.1319, 0.3665, 0.7606], ["O", 0.1942, 0.9977, 0.7134], ["O", 0.8874, 0.79, 0.7125], ["O", 0.9421, 0.3564, 0.6593], ["La", 0.4148, 0.3709, 0.8035], ["N", 0.0266, 0.2229, 0.8402], ["N", 0.5677, 0.2828, 0.7908], ["N", 0.8014, 0.1263, 0.884], ["N", 0.4344, 0.0865, 0.6028], ["La", 0.7473, 0.6738, 0.7583], ["O", 0.4878, 0.7557, 0.6671], ["O", 0.113, 0.5362, 0.7876], ["N", 0.8642, 0.389, 0.8385], ["O", 0.9967, 0.7241, 0.6455], ["O", 0.5596, 0.0062, 0.961], ["La", 0.8437, 0.4332, 0.7814], ["O", 0.1924, 0.1382, 0.6525], ["La", 0.2056, 0.9714, 0.6313], ["O", 0.36, 0.5362, 0.8296], ["O", 0.3615, 0.0486, 0.8874], ["La", 0.7126, 0.5355, 0.9329], ["La", 0.0041, 0.8914, 0.9379], ["O", 0.013, 0.3982, 0.9177], ["La", 0.401, 0.8701, 0.8679], ["N", 0.9982, 0.1674, 0.9738], ["La", 0.2085, 0.0709, 0.8582], ["La", 0.5501, 0.765, 0.8133], ["La", 0.6395, 0.4993, 0.6961], ["La", 0.7253, 0.8594, 0.6926], ["O", 0.1616, 0.3714, 0.7135], ["N", 0.291, 0.6076, 0.9582], ["O", 0.1591, 0.6707, 0.8658], ["La", 0.3577, 0.6086, 0.7065], ["O", 0.9569, 0.6776, 0.7735], ["O", 0.4801, 0.2499, 0.7038], ["O", 0.6716, 0.0136, 0.7167], ["O", 0.4211, 0.4606, 0.6755], ["Zr", 0.8374, 0.7319, 0.6272], ["La", 0.4513, 0.013, 0.7031], ["La", 0.796, 0.9014, 0.879], ["O", 0.4114, 0.3069, 0.8529], ["O", 0.1146, 0.1631, 0.7744], ["La", 0.5924, 0.2713, 0.8702], ["O", 0.4326, 0.868, 0.7922], ["N", 0.688, 0.5557, 0.6018], ["La", 0.1198, 0.5482, 0.6345], ["N", 0.5159, 0.5192, 0.9576], ["O", 0.8412, 0.715, 0.9642], ["O", 0.5598, 0.7749, 0.861], ["La", 0.2845, 0.3795, 0.9466], ["Zr", 0.5225, 0.2778, 0.7488], ["La", 0.4043, 0.0511, 0.9347], ["N", 0.7803, 0.136, 0.6117], ["O", 0.3372, 0.7012, 0.611], ["N", 0.2451, 0.733, 0.7231], ["La", 0.1185, 0.4818, 0.8337]]}, "definitions": "The barrier for holes is the channel's valence edge less the insulator's, and that for electrons is the insulator's conduction edge less the channel's. By our own rule, the glass's valence edge passes over one filled level for every 20 anions, which in oxides usually puts it 0.2 to 0.7 eV under the highest, and with nitrogen can put it further. Its conduction edge passes over up to as many empty levels that are spread over fewer than ten atoms.", "run_times": ["r²SCAN and HSE06 on the channel's crystal (4 atoms): 11 s on 16 vCPUs (Intel Xeon).", "melt, quench and vibrations of the glass with PET-MAD, 6 runs (94 atoms): 855 to 1,667 s each on 4 vCPUs (AMD EPYC, Intel Xeon).", "r²SCAN relaxation of the glass in the DFT code, 6 runs (94 atoms): 215 to 1,135 s each on 16 vCPUs (AMD EPYC, Intel Xeon).", "levels of the glass in the DFT code, once with HSE06 and twice with dielectric-dependent PBE0, 6 runs (94 atoms): 375 to 855 s each on 16 vCPUs (AMD EPYC, Intel Xeon).", "melt and quench of the insulator on the channel with PET-MAD, 10 runs (272 atoms): 730 to 1,645 s each on 16 vCPUs (AMD EPYC, Intel Xeon).", "r²SCAN relaxation of the stack in the DFT code, 10 runs (362 atoms): 528 to 1,368 s each on 16 vCPUs (AMD EPYC)."]}